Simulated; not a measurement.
{"formula": "Ca2AlVO5", "space_group": "Cm", "property": "band gap and magnetic moments under pressure", "method": {"name": "r²SCAN+U (U = 1 eV on V), from cells of slightly less and more volume with the shape and atoms relaxed, at 0 K", "program": "dft", "known_error": "In our tests of r²SCAN on nine mostly stiff crystals without moments, the gap's dE/d ln V was on average 1.0 eV from the measured one and its dE/dP 7 meV per GPa, though a soft crystal's error per GPa can be many times that, and those tests say nothing of a magnet's slopes."}, "notes": ["The remaining notes are on the crystal's structure and ground state.", "In our tests on oxides, the gap in r²SCAN with a U missed measured ones by 0.5 eV on average, and was about as often too wide as too narrow.", "r²SCAN+U can choose the wrong magnetic order, or give one to a crystal that really has none.", "With a U, an order of the d orbitals can distort a crystal far more than it really does."], "caution": "Some of these results are doubtful; see the notes after them.", "values": {"gap_slope_with_pressure_meV_per_GPa": 0.8, "gap_slope_with_log_volume_eV": -0.12, "least_direct_gap_slope_with_log_volume_eV": 0.19, "log_moment_slope_with_log_volume": 0.16, "hydrostatic_bulk_modulus_GPa": 144}, "structure": {"cell": {"a": 7.719, "b": 14.328, "c": 5.347, "beta": 133.24}, "sites": [["Ca", "4b", 0, 0.1401, 0], ["Ca", "4b", 0.0642, 0.3597, 0.0596], ["Al", "2a", 0.1082, 0, 0.5714], ["Al", "2a", 0.4564, 0, 0.418], ["V", "4b", 0.0321, 0.25, 0.5405], ["O", "2a", 0.1805, 0, 0.3136], ["O", "2a", 0.3828, 0, 0.0157], ["O", "4b", 0.1033, 0.3961, 0.6323], ["O", "4b", 0.2798, 0.2351, 0.536], ["O", "4b", 0.2844, 0.2343, 0.0403], ["O", "4b", 0.4603, 0.3959, 0.4878]], "relaxed_in": "r²SCAN+U (U = 1 eV on V)", "starting_structure": "a calculated one from the Materials Project"}, "ground_state": {"method": "r²SCAN+U", "program": "dft", "energy_above_hull_meV_per_atom": 0, "band_gap_eV": 1.24, "magnetic_order": "antiferromagnetic"}, "notes_on_the_results": {"notes": ["With 2% less and more volume (steps of 0.02 in ln V), and the shape and atoms relaxed, in the same magnetic order, the pressure changes by +3.00 and −2.74 GPa, which is a bulk modulus of 144 GPa. Each 1% of volume changes a by 0.30%, b by 0.39% and c by 0.35%, and the angles too.", "The r²SCAN+U gap changes by +2 meV when squeezed and by −2 meV when stretched, so dE/d ln V is −0.12 eV and dE/dP is 0.8 meV per GPa.", "The least direct gap changes by −5 meV when squeezed and by +3 meV when stretched, so its dE/d ln V is 0.19 eV and its dE/dP is −1.3 meV per GPa.", "The integral of the spin density's size, which is 0.23 μB per atom, changes by −0.32% when squeezed and by +0.31% when stretched, so d ln m/d ln V is 0.16.", "A slope of under 1 eV in the volume is within the method's error, so even its sign is unsure.", "The remaining notes are on the crystal's structure and ground state.", "The crystal's relaxation began in space group Ima2 with 18 atoms in the primitive cell, and didn't keep that symmetry."]}, "run_times": {"this_property": ["r²SCAN+U relaxation in a fixed cell, 7 runs (36 atoms, 90 k-points, spin-polarised): from 51 s (1 step) to 2.6 min (5 steps) on 16 vCPUs (AMD EPYC), summing to 12 min.", "r²SCAN+U single point with band energies, 3 runs (36 atoms, 90 k-points, bands at 54 k-points, spin-polarised): 82 s to 1.7 min each on 16 vCPUs (AMD EPYC), summing to 4.6 min.", "Together these used 4.4 vCPU-hours."]}}